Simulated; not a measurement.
{"formula": "Co4Pd3", "space_group": "I4/mmm", "property": "orbital make-up of the electronic states", "method": {"name": "r²SCAN, with Löwdin's projections of the states", "program": "our DFT code", "known_error": "In our tests on 61 crystals, our DFT code and VASP agreed within 0.05 eV on a centre and 1 point on a share nine times in ten, but another choice of orbitals often changes a share by 10 to 60% of itself, and typically moves a centre by 0.1 eV, or by 0.3 for an early metal's d and 0.7 for a metal's p."}, "notes": ["Our DFT code projects the states on free atoms' orbitals, made orthogonal by Löwdin's method, and our own script averages over energy, so counts and shares are approximate.", "A shell's centre is the mean energy of the middle 80% of its filled states, over all its element's atoms, and its marks are the means around their 10% and 90% points. Its count includes its share of the bonds, so a formally empty shell has one too.", "Energies are from the Fermi level, and states are counted down to −12 eV. A shell may have gaps between its marks, so its centre is a mean and needn't be a level. Weight in a distant band can pull a mark far out, and the centre too.", "Densities of states are of both spins, and are converged to about 5%, except beside narrow peaks and in dips. Those at the Fermi level are averaged over about 0.1 eV, so beside a steep edge they take in its tail.", "The rest of the states lies in shells that aren't named, such as most elements' outer s, or in no orbital, as between the atoms. Most metals' empty p shells aren't projected on, so their neighbours' counts and shares take in part of that weight.", "The remaining notes are on the crystal's structure and ground state.", "r²SCAN puts the magnetic metals Cr, Fe and Co too low in energy beside many of their compounds, so one that has been made can seem unstable, most of all where that element is among its competing phases.", "r²SCAN can give a metal moments that are too large, or that the real one lacks, and can choose the wrong order."], "values": {"filled_shells": {"Co 3d": {"electrons_per_atom": 7.7, "centre_eV": -2.8, "lower_mark_eV": -4.9, "upper_mark_eV": -0.7}, "Pd 4d": {"electrons_per_atom": 9.3, "centre_eV": -3.21, "lower_mark_eV": -5.3, "upper_mark_eV": -1.1}}, "states_at_the_fermi_level_per_eV_per_atom": 0.77, "mean_states_per_eV_per_atom_in_ranges_from_the_fermi_level": {"−1.5 to 0 eV": 1.22, "−0.3 to 0 eV": 0.78, "0 to 0.3 eV": 0.75, "0 to 1.5 eV": 0.94}, "shares_at_the_fermi_level_percent": {"Co 3d": 61, "Pd 4d": 25, "the rest": 14}, "states_at_the_fermi_level_per_eV_per_atom_of_its_element": {"Co 3d": 0.81, "Pd 4d": 0.45}}, "structure": {"cell": {"a": 2.642, "c": 25.436}, "sites": [["Co", "4e", 0, 0, 0.1357], ["Co", "4e", 0, 0, 0.4261], ["Pd", "2a", 0, 0, 0], ["Pd", "4e", 0, 0, 0.2918]], "relaxed_in": "r²SCAN", "starting_structure": "a calculated one from the Alexandria database"}, "ground_state": {"method": "r²SCAN", "program": "our DFT code", "energy_above_hull_meV_per_atom": 46, "magnetic_order": "ferromagnetic"}, "notes_on_the_results": {"notes": ["Within 1.5 eV of the Fermi level the density of states, per eV and atom and averaged over about 0.1 eV, is highest (1.60) at the lower end of that range. Within 1.5 eV of the Fermi level it is lowest (0.42) at the upper end of that range."]}, "run_times": {"this_property": ["Our DFT code, r²SCAN single point with density of states (7 atoms, 13×13×13 k-mesh, 25×25×25 k-mesh for the density of states, spin-polarised): 71 s on 16 vCPUs (AMD EPYC)."]}}